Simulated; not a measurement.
{"formula": "BiSe2", "space_group": "C2/m", "property": "refractive index and optical absorption", "method": {"name": "r²SCAN+rVV10 by independent particles, moved to HSE06's gap, without excitons, local fields, phonons or spin–orbit coupling", "program": "dft", "known_error": "In our tests on 54 crystals with direct gaps over 1.2 eV, it missed the refractive index measured below the gap by 3% on average, while Abbe numbers were about a quarter too high, and absorption near the edge was often only half the measured."}, "notes": ["Local fields would lower the index and the absorption most for light polarised perpendicular to its layers. In our tests on four layered semiconductors, that index less the one within the layers was 0.2 to 0.6 too high, so a large birefringence may be half the real one, and a small one many times too small or of the wrong sign. If p, d or f levels of Bi form a band edge, spin–orbit coupling mixes them, which can shrink the spread between polarisations.", "The onsets share the error of HSE06's gap. In our tests on 56 compounds of Tl, Pb or Bi, HSE06 without spin–orbit coupling missed the measured gap by 0.5 eV on average, and was usually too wide.", "The remaining notes are on the crystal's structure and ground state.", "Without spin–orbit coupling, the gap in r²SCAN+rVV10 of a compound of Pb, Bi or Po can be far wider than the real one, as it is in PbTe and Bi₂Te₃.", "With spin–orbit coupling a gap in r²SCAN+rVV10 is usually too narrow, so it needn't be nearer the real one than the gap without."], "caution": "Some of these results are doubtful; see the notes after them.", "values": {"refractive_index_at_long_wavelengths": 3.45, "electronic_permittivity": 11.9, "refractive_index_at_589_nm": 4.62, "refractive_index_at_589_nm_by_polarisation": {"at 8° from c": 3.98, "along b": 4.76, "nearly perpendicular to the bc plane": 5.06}, "birefringence_at_long_wavelengths": 0.367, "birefringence_at_589_nm": 1.089, "abbe_number": null, "onset_of_direct_absorption_at_1_per_μm_eV": 1.72, "onset_above_band_gap_eV": 0.32, "onset_of_direct_absorption_at_10_per_μm_eV": 2.09, "direct_absorption_at_589_nm_per_μm": 11, "efficiency_of_an_ideal_solar_cell_0.5_μm_thick_by_direct_absorption_percent": 22.6}, "structure": {"cell": {"a": 15.472, "b": 4.196, "c": 5.863, "beta": 107.83}, "sites": [["Bi", "4i", 0.1324, 0, 0.4329], ["Se", "4i", 0.292, 0, 0.7922], ["Se", "4i", 0.4396, 0, 0.3109]], "relaxed_in": "r²SCAN+rVV10", "starting_structure": "a calculated one from the Alexandria database"}, "ground_state": {"method": "r²SCAN+rVV10", "program": "dft", "energy_above_hull_meV_per_atom": 62, "magnetic_order": "none"}, "notes_on_the_results": {"notes": ["Every transition is moved up by 0.39 eV, which makes the least direct gap 1.61 eV, as in HSE06. The band gap in HSE06 is 1.41 eV, and without phonons nothing is absorbed between the two.", "The transition across r²SCAN+rVV10's least direct gap, at Γ, is allowed: its Kane energy 2|p|²/m is 1.05 eV, as a mean over polarisations.", "Some polarisation reaches 1 per μm at 1.64 eV, and at 1.99 eV all of them do, a spread of 0.35 eV. The first polarisation lies along b and the last at 38° from c, 90° apart.", "Up to 9 eV, the mean ε₂, smoothed by 0.1 eV, has a peak of 21 at 3.9 eV.", "Light of 589 nm lies above the direct gap, so the index there is the real part of a complex one, which we haven't tested and which can change fast with the wavelength. The mean index rises by 0.1997 from 656 to 486 nm, for an Abbe number of 18.2, which doesn't count, since the crystal absorbs at or near those wavelengths.", "Sunlight (AM1.5G) offers 32.6 mA/cm² above the band gap of 1.41 eV, of which a film 500 nm thick on a mirror, with no reflection at its front, absorbs 22.3 by direct transitions. With only the radiative loss of a perfect absorber with that gap, a film's efficiency would be 22.6%.", "Spin–orbit coupling, which is left out, narrows the least direct gap by 0.50 eV, and may move the onsets by as much. A solar cell's efficiency could be far from this one.", "The remaining notes are on the crystal's structure and ground state.", "The crystal's relaxation began in space group P-1 with 6 atoms in the primitive cell, and ended within 0.03 Å of the higher symmetry of space group C2/m.", "Another structure of this formula, one from the Materials Project in space group C2/m too but with its atoms arranged differently, lies 47 meV per atom below the crystal."]}, "run_times": {"this_property": ["HSE06 single point with band energies (6 atoms, 84 k-points, bands at 10 k-points): 19 s on 16 vCPUs (AMD EPYC).", "r²SCAN+rVV10 single point with independent-particle optics (6 atoms, 120 k-points, 60-point k-mesh for the optics, 80 bands, k·p interpolation between the k-points): 49 s on 4 vCPUs (AMD EPYC).", "r²SCAN+rVV10 single point with independent-particle optics (6 atoms, 120 k-points, 1 k-point for the optics, 11 empty bands): 30 s on 4 vCPUs (AMD EPYC).", "Together these used 10 vCPU-minutes."]}}